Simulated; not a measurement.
{"property": "adsorption energy", "adsorbate": "HF", "adsorbate_name": "hydrogen fluoride", "adsorbate_formula": "HF", "surface": "α-cristobalite SiO₂(101) with 4.9 single silanols per nm²", "series": ["Adsorption of the hydrides of C, N, O and F on α-cristobalite SiO₂(101) with 4.9 single silanols per nm², changing the element", "Adsorption of the hydrogen halides on α-cristobalite SiO₂(101) with 4.9 single silanols per nm², changing the halogen", "Adsorption of fluorinating gases on α-cristobalite SiO₂(101) with 4.9 single silanols per nm², changing the gas", "Adsorption of HF on hydroxylated crystalline oxides, changing the oxide", "Adsorption of HF on hydroxylated SiO₂, changing its form and face", "Adsorption of HF on the metals, nitrides and oxides that meet in selective deposition, changing the surface", "Adsorption of HF on α-cristobalite SiO₂(101), changing how the surface is ended"], "definition": "The energy of the slab with one adsorbate, less those of the relaxed clean slab and the free adsorbate, so that a negative one means binding. It has no zero-point, thermal or spin–orbit term.", "method": "Plane-wave PAW DFT, with a dipole correction and Gaussian smearing of 0.01 eV, extrapolated to none. r²SCAN+rVV10 relaxed the slabs at a cutoff of 570 eV with the Γ point. rev-vdW-DF2, RPBE-D3, HSE06-D3 and ωB97M-V are self-consistent single points on those structures, at 510 eV (570 for ωB97M-V). D3 is the dftd3 library's, with zero damping for RPBE and Becke–Johnson damping for HSE06. The free adsorbate is in a box, at Γ. The DFT code's cutoffs are the middle of a smooth edge, and its single points have its search for lower electronic states. The slab's runs have no spin, and that with the adsorbate was tested for a magnetic state.", "slab": "The slab was cut from the bulk crystal, with two sheets of tetrahedra. Its lowest layers are held at the bulk's places, and their cut bonds are capped with H. Its top was annealed with the learned potential PET-MAD-S 1.6, and r²SCAN+rVV10 then chose among several forms. Its cell has 64 O, 32 Si and 16 H, and one adsorbate on one side, which is 0.61 per nm².", "search": "The learned potential PET-MAD with D3 and another learned potential proposed poses from 208 starts and 48 further moves. DFT took a few steps in 10 trials, and went on to relax 4. The search was for the whole molecule, and didn't look for its reactions, whose products may lie much lower. Starts were put in contact, so a barrier may lie between the gas and a structure here.", "known_errors": "Against 14 measured energies of small molecules on hydroxylated silica, r²SCAN+rVV10 failed our check. It missed them by 0.51 eV on average (95% of their mean), mostly binding too strongly, and changes between like cases by 0.30 eV (326%). The other methods' errors in the energies were 83% in rev-vdW-DF2, 78% in RPBE-D3, 101% in HSE06-D3 and 93% in ωB97M-V. All but one of those cases set a powder against the best site of a small patch of glass, which has deep hollows and strained Si. They leave out additions across a Si–O bond, by a rule made after the first results. On quartz, the one crystal, r²SCAN+rVV10's error was 5%. None of those adsorbates had F. In 76 adsorptions of molecules on silicon and, less often, its oxide and nitride, mostly weak ones, the mean differences from our values corrected to CCSD(T) were 8% (0.05 eV) for r²SCAN+rVV10, 10% for rev-vdW-DF2, 12% for ωB97M-V, 15% for RPBE-D3 and 17% for HSE06-D3. In 70 random cases, two searches that were at least as thorough as this one differed by over 0.05 eV in five (by up to 1.2 eV, or about 50%), and in a sixth only one of them found a minimum with the molecule whole. So a lower structure is missed in a few per cent or more. In 25 cases, 1.3 to 2 times the area moved the energy by 0.02 eV on average (1%), and 0.19 at most. In 27 cases on nine crystalline faces, a slab half as thick again moved it by 0.01 eV on average (1%) and 0.08 at most, but on rutile TiO₂(110) the thickness moved it by up to 0.3 eV (12%).", "adsorption_energy_eV": {"r²SCAN+rVV10": -0.72, "rev-vdW-DF2": -0.65, "RPBE-D3": -0.53, "HSE06-D3": -0.67, "ωB97M-V": -0.63}, "agreement": "The 5 functionals agree on the sign. They span 0.19 eV, or 26% of r²SCAN+rVV10's value.", "log10_of_the_desorption_rate_per_s": {"about": "Only an estimate, which takes the binding energy for the barrier. Its prefactor of 1e15 per second is assumed, and could be off by two or three powers of ten. Each 0.1 eV of error in the energy is about another, and r²SCAN+rVV10 mostly binds too strongly, so the true rate is probably higher, and may lie outside the range. A reaction may come first.", "150 °C": {"r²SCAN+rVV10": 6, "range_over_the_functionals": [6, 9]}, "300 °C": {"r²SCAN+rVV10": 9, "range_over_the_functionals": [9, 10]}}, "in_r²SCAN+rVV10": {"geometry": {"about": "A bond here is a distance within 0.4 Å of the sum of two covalent radii, or 0.3 Å with H.", "binding": "No atom of it is within bonding distance of the surface. It donates 1 hydrogen bond and accepts 2 hydrogen bonds.", "hydrogen_bonds_ang": [{"adsorbate F–H···O": 1.53}, {"surface O–H···F": 1.8}, {"surface O–H···F": 2.01}], "height_of_its_lowest_F_over_the_outermost_O_ang": 0.81, "its_most_changed_bonds_free_and_adsorbed_ang": {"F–H": [[0.921, 0.973]]}, "largest_move_in_the_slab_but_for_H_ang": {"O": 0.46}, "shortest_distance_to_its_periodic_images_ang": 12.15}, "parts_of_the_energy_eV": {"straining_the_slab": 0.22, "straining_the_adsorbate": 0.07, "joining_the_two_in_those_shapes": -1.01}, "rVV10's_term_within_the_whole_eV": -0.06, "bader_charges_e": {"net_on_the_adsorbate's_atoms": -0.04, "at_its_closest_bonds_before_and_after": {"adsorbate H": [0.72, 0.74], "surface O (which had bonds to 1 H and 1 Si)": [-1.46, -1.44], "surface H (which had bonds to 1 O)": [0.62, 0.65], "adsorbate F": [-0.72, -0.78]}}, "dipole_of_the_free_adsorbate_debye": 1.79, "shift_of_the_vacuum_level_on_adsorption_eV": 0.08, "vibrations": {"about": "Harmonic and unscaled. The slab is fixed. Modes against the surface are rough, and those under 100 cm⁻¹ aren't listed.", "free_per_cm": [4092], "adsorbed_per_cm": [3019, 983, 890, 245, 142, 120], "change_of_zero_point_energy_on_adsorption_eV": 0.08}, "other_relaxed_structures": [{"binding": "No atom of it is within bonding distance of the surface. It donates 1 hydrogen bond and accepts 2 hydrogen bonds.", "energy_from_the_same_zero_eV": -0.69}], "structure": {"about": "In Å, from the slab's nearest atom, with z along the outward normal.", "cell_ang": [[12.857, 0.0, 0.0], [-2.052, 12.692, 0.0], [0.0, 0.0, 25.0]], "adsorbate": ["F -1.63 1.52 1.12", "H -1.03 0.89 0.70"], "nearest_atoms_of_the_slab": ["O 0.00 0.00 0.00", "H -0.72 3.01 0.68", "H -3.25 2.59 0.61", "H 0.91 0.14 0.31", "O -0.08 3.68 0.42", "Si -0.16 -0.60 -1.53", "O -3.71 3.17 -0.02", "O -3.05 1.19 -1.64", "O -1.70 -0.99 -1.77", "O 0.35 0.51 -2.58", "Si -3.90 2.55 -1.51", "Si -3.18 -0.38 -2.01", "Si -0.02 4.28 -1.06", "O 0.16 3.14 -2.21"]}}, "orbital_levels_from_the_vacuum_eV": {"about": "A thin slab's edges differ from a thick crystal's, and may be those of either face. An empty level within 1.2 eV of the vacuum is left out.", "r²SCAN+rVV10": {"clean_slab_over_the_whole_zone": {"highest_filled": -8.31, "lowest_empty": -1.59}, "free_adsorbate": {"highest_filled": -10.07}, "with_the_adsorbate_on_the_mesh": {"highest_filled": -8.23, "lowest_empty": -1.63, "shares_of_those_on_the_adsorbate": [0.0, 0.02]}}, "HSE06": {"clean_slab_over_the_whole_zone": {"highest_filled": -9.17, "lowest_empty": -1.4}, "free_adsorbate": {"highest_filled": -11.42}, "with_the_adsorbate_on_the_mesh": {"highest_filled": -9.15, "lowest_empty": -1.44, "shares_of_those_on_the_adsorbate": [0.0, 0.03]}}}, "runs_below": "They are those on the slab with its adsorbate, and any that ran out of memory. The references' had like inputs, and are left out with their warnings. The first steps were stopped after six on purpose, which the DFT code can call a failure.", "run_times": ["relaxations with a learned potential, and not DFT, 2 runs (114 atoms): 1 to 23 s each on one shared H100.", "anneals by molecular dynamics, and relaxations with a learned potential, and not DFT (114 atoms): 10 s on one shared H100.", "search for poses with the learned potential PET-MAD-S 1.6.0 and D3 (114 atoms): 603 s on 16 vCPUs (Intel Xeon).", "r²SCAN+rVV10 first steps from several poses in the DFT code, 3 runs (114 atoms): 94 to 198 s each on 8 vCPUs (AMD EPYC).", "r²SCAN+rVV10 relaxation, 4 runs (114 atoms): 40 to 155 s each on 8 vCPUs (AMD EPYC).", "r²SCAN+rVV10 forces at displaced structures, for vibrations, in the DFT code (114 atoms): 222 s on 8 vCPUs (AMD EPYC).", "r²SCAN+rVV10 single point, 2 runs (114 atoms): 68 to 108 s each on 8 vCPUs (AMD EPYC).", "rev-vdW-DF2 and RPBE single points (114 atoms): 26 s on 8 vCPUs (AMD EPYC).", "HSE06 single point (114 atoms): 17 s on one H200.", "ωB97M-V single point (114 atoms): 17 s on one H200."]}